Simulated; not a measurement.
{"material": "Pd in Ti", "family": "solutes and basal stacking faults in ruthenium and titanium", "design": {"metal": "Ti", "solute": "Pd"}, "subject": "A solute's effect on the basal stacking fault I₂ of an hcp metal", "method": "The DFT code: r²SCAN with PAW at 420 eV and Gaussian smearing of 0.2 eV, extrapolated to none. Periodic stacks of six basal layers of four atoms, with and without the intrinsic fault I₂, have their atoms relaxed in a fixed cell, on a mesh of 17×17×6 k-points in Ru and 15×15×6 in Ti. A solute's volume comes from the stress in a crystal of 96 atoms, which the learned potential PET-OMat (for Ru) or PET-MAD (for Ti) relaxes first. V, Cr, Mn, Fe and Co are given a starting spin. If that potential finds that a rattle lowers any stack with the solute, all four start from its rattled minima, on a coarser mesh.", "check_against_measurements": {"summary": "No measured slope was found for any hcp metal, so the checks are on others. Five solutes' slopes in Cu and Ag were off by 60% of their size, and the ratio between two pure fcc metals' faults by about 30%. A sixth slope, of Mg in Al (Kritzinger 1967), whose measured change is within its own error, was missed by 36 mJ/m² for each at.%. The one hcp metal with a measured fault, Co, came out with the wrong sign (−75 mJ/m², against 27, Korner 1983), and so isn't offered.", "properties": {"slope of the stacking-fault energy": {"bar": "unchecked", "least_change_taken_as_resolved": "20 mJ/m² per at.%"}}}, "limits": "All is at 0 K. The solute takes the place of a metal atom and lies at random, so it doesn't gather at the fault, and whether it would dissolve or precipitate isn't tested. Each solute has six images of itself two bond lengths away in its layer, with their spins parallel, and the slope is that between 0 and 4.2 at.%. A solute with spin starts from one state in each cell, and no lower one is sought.", "values": [{"property": "volume that one dissolved atom adds", "value": -4.194, "unit": "Å³"}, {"property": "stacking-fault energy of the pure metal", "value": 349.498, "unit": "mJ/m²"}, {"property": "slope of the stacking-fault energy", "value": -12.645, "unit": "mJ/m² per at.%"}], "report": "Ti is hcp here, with a = 2.935 Å, c = 4.637 Å and a bulk modulus of 118 GPa.\nIn the grain, Pd (in place of one Ti, 12 neighbours at 2.85–2.93 Å and the next at 4.15) changes the volume by -4.19 Å³, or -24% of one Ti atom's. The learned potential PET-MAD relaxed that cell, and r²SCAN relaxed it further.\nAt 0 K, the intrinsic stacking fault of pure Ti costs 349.5 mJ/m². With Pd as a quarter of the first, second or third layer from the fault, it costs 297.7, 257.0 or 335.8. Their mean, 296.8, stands for a random solution of 4.2 at.%, at that solution's own volume, so each at.% changes the fault's energy by -12.64 mJ/m².", "cells": [{"cell": "clean grain", "k_mesh": [5, 5, 4], "energy_eV": -240419.26746947475, "stress_GPa": [[-0.0823, -0.0, 0.0], [-0.0, -0.0823, 0.0], [0.0, 0.0, -0.0944]], "total_site_moment_bohr_magnetons": 0.0, "start_made_by": "the ideal lattice", "start_angstrom": {"symbols": ["Ti", "Ti", "Ti", "Ti", "Ti", "Ti", "Ti", "Ti", "Ti", "Ti", "Ti", "Ti", "Ti", "Ti", "Ti", "Ti", "Ti", "Ti", "Ti", "Ti", "Ti", "Ti", "Ti", "Ti", "Ti", "Ti", "Ti", "Ti", "Ti", "Ti", "Ti", "Ti", "Ti", "Ti", "Ti", "Ti", "Ti", "Ti", "Ti", "Ti", "Ti", "Ti", "Ti", "Ti", "Ti", "Ti", "Ti", "Ti", "Ti", "Ti", "Ti", "Ti", "Ti", "Ti", "Ti", "Ti", "Ti", "Ti", "Ti", "Ti", "Ti", "Ti", "Ti", "Ti", "Ti", "Ti", "Ti", "Ti", "Ti", "Ti", "Ti", "Ti", "Ti", "Ti", "Ti", "Ti", "Ti", "Ti", "Ti", "Ti", "Ti", "Ti", "Ti", "Ti", "Ti", "Ti", "Ti", "Ti", "Ti", "Ti", "Ti", "Ti", "Ti", "Ti", "Ti", "Ti"], "cell": [[11.7404, 0.0, 0.0], [-5.8702, 10.167485, 0.0], [0.0, 0.0, 13.9107]], "positions": [[0.0, 0.0, 0.0], [0.0, 1.694581, 2.31845], [0.0, 0.0, 4.6369], [0.0, 1.694581, 6.95535], [0.0, 0.0, 9.2738], [0.0, 1.694581, 11.59225], [-1.46755, 2.541871, 0.0], [-1.46755, 4.236452, 2.31845], [-1.46755, 2.541871, 4.6369], [-1.46755, 4.236452, 6.95535], [-1.46755, 2.541871, 9.2738], [-1.46755, 4.236452, 11.59225], [-2.9351, 5.083742, 0.0], [-2.9351, 6.778323, 2.31845], [-2.9351, 5.083742, 4.6369], [-2.9351, 6.778323, 6.95535], [-2.9351, 5.083742, 9.2738], [-2.9351, 6.778323, 11.59225], [-4.40265, 7.625613, 0.0], [-4.40265, 9.320194, 2.31845], [-4.40265, 7.625613, 4.6369], [-4.40265, 9.320194, 6.95535], [-4.40265, 7.625613, 9.2738], [-4.40265, 9.320194, 11.59225], [2.9351, 0.0, 0.0], [2.9351, 1.694581, 2.31845], [2.9351, 0.0, 4.6369], [2.9351, 1.694581, 6.95535], [2.9351, 0.0, 9.2738], [2.9351, 1.694581, 11.59225], [1.46755, 2.541871, 0.0], [1.46755, 4.236452, 2.31845], [1.46755, 2.541871, 4.6369], [1.46755, 4.236452, 6.95535], [1.46755, 2.541871, 9.2738], [1.46755, 4.236452, 11.59225], [0.0, 5.083742, 0.0], [0.0, 6.778323, 2.31845], [0.0, 5.083742, 4.6369], [0.0, 6.778323, 6.95535], [0.0, 5.083742, 9.2738], [0.0, 6.778323, 11.59225], [-1.46755, 7.625613, 0.0], [-1.46755, 9.320194, 2.31845], [-1.46755, 7.625613, 4.6369], [-1.46755, 9.320194, 6.95535], [-1.46755, 7.625613, 9.2738], [-1.46755, 9.320194, 11.59225], [5.8702, 0.0, 0.0], [5.8702, 1.694581, 2.31845], [5.8702, 0.0, 4.6369], [5.8702, 1.694581, 6.95535], [5.8702, 0.0, 9.2738], [5.8702, 1.694581, 11.59225], [4.40265, 2.541871, 0.0], [4.40265, 4.236452, 2.31845], [4.40265, 2.541871, 4.6369], [4.40265, 4.236452, 6.95535], [4.40265, 2.541871, 9.2738], [4.40265, 4.236452, 11.59225], [2.9351, 5.083742, 0.0], [2.9351, 6.778323, 2.31845], [2.9351, 5.083742, 4.6369], [2.9351, 6.778323, 6.95535], [2.9351, 5.083742, 9.2738], [2.9351, 6.778323, 11.59225], [1.46755, 7.625613, 0.0], [1.46755, 9.320194, 2.31845], [1.46755, 7.625613, 4.6369], [1.46755, 9.320194, 6.95535], [1.46755, 7.625613, 9.2738], [1.46755, 9.320194, 11.59225], [8.8053, 0.0, 0.0], [8.8053, 1.694581, 2.31845], [8.8053, 0.0, 4.6369], [8.8053, 1.694581, 6.95535], [8.8053, 0.0, 9.2738], [8.8053, 1.694581, 11.59225], [7.33775, 2.541871, 0.0], [7.33775, 4.236452, 2.31845], [7.33775, 2.541871, 4.6369], [7.33775, 4.236452, 6.95535], [7.33775, 2.541871, 9.2738], [7.33775, 4.236452, 11.59225], [5.8702, 5.083742, 0.0], [5.8702, 6.778323, 2.31845], [5.8702, 5.083742, 4.6369], [5.8702, 6.778323, 6.95535], [5.8702, 5.083742, 9.2738], [5.8702, 6.778323, 11.59225], [4.40265, 7.625613, 0.0], [4.40265, 9.320194, 2.31845], [4.40265, 7.625613, 4.6369], [4.40265, 9.320194, 6.95535], [4.40265, 7.625613, 9.2738], [4.40265, 9.320194, 11.59225]]}, "relaxed_by_dft_angstrom": {"symbols": ["Ti", "Ti", "Ti", "Ti", "Ti", "Ti", "Ti", "Ti", "Ti", "Ti", "Ti", "Ti", "Ti", "Ti", "Ti", "Ti", "Ti", "Ti", "Ti", "Ti", "Ti", "Ti", "Ti", "Ti", "Ti", "Ti", "Ti", "Ti", "Ti", "Ti", "Ti", "Ti", "Ti", "Ti", "Ti", "Ti", "Ti", "Ti", "Ti", "Ti", "Ti", "Ti", "Ti", "Ti", "Ti", "Ti", "Ti", "Ti", "Ti", "Ti", "Ti", "Ti", "Ti", "Ti", "Ti", "Ti", "Ti", "Ti", "Ti", "Ti", "Ti", "Ti", "Ti", "Ti", "Ti", "Ti", "Ti", "Ti", "Ti", "Ti", "Ti", "Ti", "Ti", "Ti", "Ti", "Ti", "Ti", "Ti", "Ti", "Ti", "Ti", "Ti", "Ti", "Ti", "Ti", "Ti", "Ti", "Ti", "Ti", "Ti", "Ti", "Ti", "Ti", "Ti", "Ti", "Ti"], "cell": [[11.7404, 0.0, 0.0], [-5.8702, 10.167485, 0.0], [0.0, 0.0, 13.9107]], "positions": [[-0.0, -0.0, -0.0], [0.0, 1.694581, 2.31845], [-0.0, -0.0, 4.6369], [0.0, 1.694581, 6.95535], [-0.0, -0.0, 9.2738], [0.0, 1.694581, 11.59225], [-1.46755, 2.541871, -0.0], [-1.46755, 4.236452, 2.31845], [-1.46755, 2.541871, 4.6369], [-1.46755, 4.236452, 6.95535], [-1.46755, 2.541871, 9.2738], [-1.46755, 4.236452, 11.59225], [-2.9351, 5.083742, -0.0], [-2.9351, 6.778323, 2.31845], [-2.9351, 5.083742, 4.6369], [-2.9351, 6.778323, 6.95535], [-2.9351, 5.083742, 9.2738], [-2.9351, 6.778323, 11.59225], [-4.40265, 7.625613, -0.0], [-4.40265, 9.320194, 2.31845], [-4.40265, 7.625613, 4.6369], [-4.40265, 9.320194, 6.95535], [-4.40265, 7.625613, 9.2738], [-4.40265, 9.320194, 11.59225], [2.9351, -0.0, -0.0], [2.9351, 1.694581, 2.31845], [2.9351, -0.0, 4.6369], [2.9351, 1.694581, 6.95535], [2.9351, -0.0, 9.2738], [2.9351, 1.694581, 11.59225], [1.46755, 2.541871, -0.0], [1.46755, 4.236452, 2.31845], [1.46755, 2.541871, 4.6369], [1.46755, 4.236452, 6.95535], [1.46755, 2.541871, 9.2738], [1.46755, 4.236452, 11.59225], [-0.0, 5.083742, -0.0], [-0.0, 6.778323, 2.31845], [-0.0, 5.083742, 4.6369], [-0.0, 6.778323, 6.95535], [-0.0, 5.083742, 9.2738], [-0.0, 6.778323, 11.59225], [-1.46755, 7.625613, -0.0], [-1.46755, 9.320194, 2.31845], [-1.46755, 7.625613, 4.6369], [-1.46755, 9.320194, 6.95535], [-1.46755, 7.625613, 9.2738], [-1.46755, 9.320194, 11.59225], [5.8702, -0.0, -0.0], [5.8702, 1.694581, 2.31845], [5.8702, -0.0, 4.6369], [5.8702, 1.694581, 6.95535], [5.8702, -0.0, 9.2738], [5.8702, 1.694581, 11.59225], [4.40265, 2.541871, -0.0], [4.40265, 4.236452, 2.31845], [4.40265, 2.541871, 4.6369], [4.40265, 4.236452, 6.95535], [4.40265, 2.541871, 9.2738], [4.40265, 4.236452, 11.59225], [2.9351, 5.083742, -0.0], [2.9351, 6.778323, 2.31845], [2.9351, 5.083742, 4.6369], [2.9351, 6.778323, 6.95535], [2.9351, 5.083742, 9.2738], [2.9351, 6.778323, 11.59225], [1.46755, 7.625613, -0.0], [1.46755, 9.320194, 2.31845], [1.46755, 7.625613, 4.6369], [1.46755, 9.320194, 6.95535], [1.46755, 7.625613, 9.2738], [1.46755, 9.320194, 11.59225], [8.8053, -0.0, -0.0], [8.8053, 1.694581, 2.31845], [8.8053, -0.0, 4.6369], [8.8053, 1.694581, 6.95535], [8.8053, -0.0, 9.2738], [8.8053, 1.694581, 11.59225], [7.33775, 2.541871, -0.0], [7.33775, 4.236452, 2.31845], [7.33775, 2.541871, 4.6369], [7.33775, 4.236452, 6.95535], [7.33775, 2.541871, 9.2738], [7.33775, 4.236452, 11.59225], [5.8702, 5.083742, -0.0], [5.8702, 6.778323, 2.31845], [5.8702, 5.083742, 4.6369], [5.8702, 6.778323, 6.95535], [5.8702, 5.083742, 9.2738], [5.8702, 6.778323, 11.59225], [4.40265, 7.625613, -0.0], [4.40265, 9.320194, 2.31845], [4.40265, 7.625613, 4.6369], [4.40265, 9.320194, 6.95535], [4.40265, 7.625613, 9.2738], [4.40265, 9.320194, 11.59225]]}}, {"cell": "grain with one Pd", "site": "in place of one Ti, 12 neighbours at 2.85–2.93 Å and the next at 4.15", "energy_from_the_grain_eV": 0.0, "k_mesh": [5, 5, 4], "energy_eV": -244901.4601576661, "stress_GPa": [[0.2209, -0.0, -0.0], [-0.0, 0.2209, -0.0], [-0.0, -0.0, 0.1896]], "total_site_moment_bohr_magnetons": 0.0, "start_made_by": "relaxation in the learned potential PET-MAD", "start_angstrom": {"symbols": ["Pd", "Ti", "Ti", "Ti", "Ti", "Ti", "Ti", "Ti", "Ti", "Ti", "Ti", "Ti", "Ti", "Ti", "Ti", "Ti", "Ti", "Ti", "Ti", "Ti", "Ti", "Ti", "Ti", "Ti", "Ti", "Ti", "Ti", "Ti", "Ti", "Ti", "Ti", "Ti", "Ti", "Ti", "Ti", "Ti", "Ti", "Ti", "Ti", "Ti", "Ti", "Ti", "Ti", "Ti", "Ti", "Ti", "Ti", "Ti", "Ti", "Ti", "Ti", "Ti", "Ti", "Ti", "Ti", "Ti", "Ti", "Ti", "Ti", "Ti", "Ti", "Ti", "Ti", "Ti", "Ti", "Ti", "Ti", "Ti", "Ti", "Ti", "Ti", "Ti", "Ti", "Ti", "Ti", "Ti", "Ti", "Ti", "Ti", "Ti", "Ti", "Ti", "Ti", "Ti", "Ti", "Ti", "Ti", "Ti", "Ti", "Ti", "Ti", "Ti", "Ti", "Ti", "Ti", "Ti"], "cell": [[11.7404, 0.0, 0.0], [-5.8702, 10.167485, 0.0], [0.0, 0.0, 13.9107]], "positions": [[0.000944, 0.003896, 0.004883], [0.000944, 1.66407, 2.299567], [0.000944, 0.003896, 4.590673], [0.000944, 1.693385, 6.960233], [0.000944, 0.003896, 9.329794], [0.000944, 1.66407, 11.620899], [-1.511773, 2.507898, 0.004883], [-1.460327, 4.228092, 2.318585], [-1.454534, 2.545874, 4.637418], [-1.465535, 4.239675, 6.960233], [-1.454534, 2.545874, 9.283048], [-1.460327, 4.228092, 11.601882], [-2.925206, 5.092806, 0.004883], [-2.94163, 6.793785, 2.318585], [-2.936545, 5.086259, 4.635036], [-2.934203, 6.783483, 6.960233], [-2.936545, 5.086259, 9.28543], [-2.94163, 6.793785, 11.601882], [-4.457086, 7.609329, 0.004883], [-4.431503, 9.341294, 2.299567], [-4.395577, 7.639912, 4.637418], [-4.406116, 9.326637, 6.960233], [-4.395577, 7.639912, 9.283048], [-4.431503, 9.341294, 11.620899], [2.925831, 0.061947, 0.004883], [2.954906, 1.709367, 2.344271], [2.9301, -0.006612, 4.637418], [2.933454, 1.696981, 6.960233], [2.9301, -0.006612, 9.283048], [2.954906, 1.709367, 11.576196], [1.513661, 2.507898, 0.004883], [1.462215, 4.228092, 2.318585], [1.456422, 2.545874, 4.637418], [1.467423, 4.239675, 6.960233], [1.456422, 2.545874, 9.283048], [1.462215, 4.228092, 11.601882], [0.000944, 5.055286, 0.004883], [0.000944, 6.78222, 2.301417], [0.000944, 5.096187, 4.637692], [0.000944, 6.78222, 6.960233], [0.000944, 5.096187, 9.282775], [0.000944, 6.78222, 11.619049], [-1.494624, 7.645686, 0.004883], [-1.480359, 9.324781, 2.318585], [-1.459203, 7.625236, 4.637692], [-1.467724, 9.3235, 6.960233], [-1.459203, 7.625236, 9.282775], [-1.480359, 9.324781, 11.601882], [5.871144, -0.006439, 0.004883], [5.871144, 1.69836, 2.317987], [5.871144, 0.006655, 4.635036], [5.871144, 1.695638, 6.960233], [5.871144, 0.006655, 9.28543], [5.871144, 1.69836, 11.602479], [4.393591, 2.539992, 0.004883], [4.403492, 4.240407, 2.317987], [4.407302, 2.547908, 4.649061], [4.401136, 4.241768, 6.960233], [4.407302, 2.547908, 9.271405], [4.403492, 4.240407, 11.602479], [2.927094, 5.092806, 0.004883], [2.943519, 6.793785, 2.318585], [2.938433, 5.086259, 4.635036], [2.936092, 6.783483, 6.960233], [2.938433, 5.086259, 9.28543], [2.943519, 6.793785, 11.601882], [1.496512, 7.645686, 0.004883], [1.482248, 9.324781, 2.318585], [1.461091, 7.625236, 4.637692], [1.469612, 9.3235, 6.960233], [1.461091, 7.625236, 9.282775], [1.482248, 9.324781, 11.601882], [8.816457, 0.061947, 0.004883], [8.787382, 1.709367, 2.344271], [8.812188, -0.006612, 4.637418], [8.808834, 1.696981, 6.960233], [8.812188, -0.006612, 9.283048], [8.787382, 1.709367, 11.576196], [7.348698, 2.539992, 0.004883], [7.338796, 4.240407, 2.317987], [7.334986, 2.547908, 4.649061], [7.341153, 4.241768, 6.960233], [7.334986, 2.547908, 9.271405], [7.338796, 4.240407, 11.602479], [5.871144, 5.09919, 0.004883], [5.871144, 6.76044, 2.344271], [5.871144, 5.083357, 4.649061], [5.871144, 6.785211, 6.960233], [5.871144, 5.083357, 9.271405], [5.871144, 6.76044, 11.576196], [4.458974, 7.609329, 0.004883], [4.433391, 9.341294, 2.299567], [4.397466, 7.639912, 4.637418], [4.408004, 9.326637, 6.960233], [4.397466, 7.639912, 9.283048], [4.433391, 9.341294, 11.620899]]}, "relaxed_by_dft_angstrom": {"symbols": ["Pd", "Ti", "Ti", "Ti", "Ti", "Ti", "Ti", "Ti", "Ti", "Ti", "Ti", "Ti", "Ti", "Ti", "Ti", "Ti", "Ti", "Ti", "Ti", "Ti", "Ti", "Ti", "Ti", "Ti", "Ti", "Ti", "Ti", "Ti", "Ti", "Ti", "Ti", "Ti", "Ti", "Ti", "Ti", "Ti", "Ti", "Ti", "Ti", "Ti", "Ti", "Ti", "Ti", "Ti", "Ti", "Ti", "Ti", "Ti", "Ti", "Ti", "Ti", "Ti", "Ti", "Ti", "Ti", "Ti", "Ti", "Ti", "Ti", "Ti", "Ti", "Ti", "Ti", "Ti", "Ti", "Ti", "Ti", "Ti", "Ti", "Ti", "Ti", "Ti", "Ti", "Ti", "Ti", "Ti", "Ti", "Ti", "Ti", "Ti", "Ti", "Ti", "Ti", "Ti", "Ti", "Ti", "Ti", "Ti", "Ti", "Ti", "Ti", "Ti", "Ti", "Ti", "Ti", "Ti"], "cell": [[11.7404, 0.0, 0.0], [-5.8702, 10.167485, 0.0], [0.0, 0.0, 13.9107]], "positions": [[0.000944, 0.003896, 0.004883], [0.000944, 1.680553, 2.305522], [0.000944, 0.003896, 4.571878], [0.000944, 1.685964, 6.960233], [0.000944, 0.003896, 9.348588], [0.000944, 1.680553, 11.614945], [-1.517096, 2.514141, 0.004883], [-1.466093, 4.238066, 2.318388], [-1.452508, 2.542535, 4.640773], [-1.464029, 4.241716, 6.960233], [-1.452508, 2.542535, 9.279694], [-1.466093, 4.238066, 11.602078], [-2.933395, 5.088078, 0.004883], [-2.935876, 6.783805, 2.318388], [-2.939687, 5.084445, 4.635201], [-2.931682, 6.783767, 6.960233], [-2.939687, 5.084445, 9.285265], [-2.935876, 6.783805, 11.602078], [-4.45434, 7.601598, 0.004883], [-4.417229, 9.333053, 2.305522], [-4.397456, 7.643335, 4.640773], [-4.412543, 9.330347, 6.960233], [-4.397456, 7.643335, 9.279694], [-4.417229, 9.333053, 11.614945], [2.9339, 0.063435, 0.004883], [2.960954, 1.712859, 2.357124], [2.926196, -0.006697, 4.640773], [2.935555, 1.698195, 6.960233], [2.926196, -0.006697, 9.279694], [2.960954, 1.712859, 11.563342], [1.518984, 2.514141, 0.004883], [1.467981, 4.238066, 2.318388], [1.454396, 2.542535, 4.640773], [1.465917, 4.241716, 6.960233], [1.454396, 2.542535, 9.279694], [1.467981, 4.238066, 11.602078], [0.000944, 5.047175, 0.004883], [0.000944, 6.78222, 2.291407], [0.000944, 5.100026, 4.634167], [0.000944, 6.78222, 6.960233], [0.000944, 5.100026, 9.286299], [0.000944, 6.78222, 11.62906], [-1.501649, 7.649742, 0.004883], [-1.468838, 9.324788, 2.318388], [-1.455878, 7.623316, 4.634167], [-1.46671, 9.321175, 6.960233], [-1.455878, 7.623316, 9.286299], [-1.468838, 9.324788, 11.602078], [5.871144, 0.003017, 0.004883], [5.871144, 1.704809, 2.320197], [5.871144, 0.010283, 4.635201], [5.871144, 1.694256, 6.960233], [5.871144, 0.010283, 9.285265], [5.871144, 1.704809, 11.600269], [4.405681, 2.546972, 0.004883], [4.409078, 4.237182, 2.320197], [4.407223, 2.547863, 4.649157], [4.399939, 4.242459, 6.960233], [4.407223, 2.547863, 9.27131], [4.409078, 4.237182, 11.600269], [2.935283, 5.088078, 0.004883], [2.937764, 6.783805, 2.318388], [2.941575, 5.084445, 4.635201], [2.933571, 6.783767, 6.960233], [2.941575, 5.084445, 9.285265], [2.937764, 6.783805, 11.602078], [1.503537, 7.649742, 0.004883], [1.470727, 9.324788, 2.318388], [1.457766, 7.623316, 4.634167], [1.468598, 9.321175, 6.960233], [1.457766, 7.623316, 9.286299], [1.470727, 9.324788, 11.602078], [8.808388, 0.063435, 0.004883], [8.781334, 1.712859, 2.357124], [8.816092, -0.006697, 4.640773], [8.806733, 1.698195, 6.960233], [8.816092, -0.006697, 9.279694], [8.781334, 1.712859, 11.563342], [7.336607, 2.546972, 0.004883], [7.33321, 4.237182, 2.320197], [7.335065, 2.547863, 4.649157], [7.34235, 4.242459, 6.960233], [7.335065, 2.547863, 9.27131], [7.33321, 4.237182, 11.600269], [5.871144, 5.085229, 0.004883], [5.871144, 6.753456, 2.357124], [5.871144, 5.083448, 4.649157], [5.871144, 6.782785, 6.960233], [5.871144, 5.083448, 9.27131], [5.871144, 6.753456, 11.563342], [4.456228, 7.601598, 0.004883], [4.419117, 9.333053, 2.305522], [4.399344, 7.643335, 4.640773], [4.414431, 9.330347, 6.960233], [4.399344, 7.643335, 9.279694], [4.419117, 9.333053, 11.614945]]}}, {"cell": "close-packed stack, pure, with no fault", "k_mesh": [15, 15, 6], "energy_eV": -60104.81700104462, "stress_GPa": [[-0.0911, -0.0, 0.0], [-0.0, -0.0911, 0.0], [0.0, 0.0, -0.0926]], "total_site_moment_bohr_magnetons": 0.0, "start_made_by": "the ideal lattice", "start_angstrom": {"symbols": ["Ti", "Ti", "Ti", "Ti", "Ti", "Ti", "Ti", "Ti", "Ti", "Ti", "Ti", "Ti", "Ti", "Ti", "Ti", "Ti", "Ti", "Ti", "Ti", "Ti", "Ti", "Ti", "Ti", "Ti"], "cell": [[5.87, 0.0, 0.0], [2.935, 5.083569, 0.0], [0.0, 0.0, 13.911]], "positions": [[0.0, 0.0, 0.0], [7.3375, 4.236308, 2.3185], [1.4675, 2.541785, 0.0], [5.87, 1.694523, 2.3185], [2.935, 0.0, 0.0], [4.4025, 4.236308, 2.3185], [4.4025, 2.541785, 0.0], [2.935, 1.694523, 2.3185], [0.0, 0.0, 4.637], [7.3375, 4.236308, 6.9555], [1.4675, 2.541785, 4.637], [5.87, 1.694523, 6.9555], [2.935, 0.0, 4.637], [4.4025, 4.236308, 6.9555], [4.4025, 2.541785, 4.637], [2.935, 1.694523, 6.9555], [0.0, 0.0, 9.274], [7.3375, 4.236308, 11.5925], [1.4675, 2.541785, 9.274], [5.87, 1.694523, 11.5925], [2.935, 0.0, 9.274], [4.4025, 4.236308, 11.5925], [4.4025, 2.541785, 9.274], [2.935, 1.694523, 11.5925]]}, "relaxed_by_dft_angstrom": {"symbols": ["Ti", "Ti", "Ti", "Ti", "Ti", "Ti", "Ti", "Ti", "Ti", "Ti", "Ti", "Ti", "Ti", "Ti", "Ti", "Ti", "Ti", "Ti", "Ti", "Ti", "Ti", "Ti", "Ti", "Ti"], "cell": [[5.87, 0.0, 0.0], [2.935, 5.083569, 0.0], [0.0, 0.0, 13.911]], "positions": [[-0.0, 0.0, 0.0], [7.3375, 4.236308, 2.3185], [1.4675, 2.541785, 0.0], [5.87, 1.694523, 2.3185], [2.935, 0.0, 0.0], [4.4025, 4.236308, 2.3185], [4.4025, 2.541785, 0.0], [2.935, 1.694523, 2.3185], [-0.0, 0.0, 4.637], [7.3375, 4.236308, 6.9555], [1.4675, 2.541785, 4.637], [5.87, 1.694523, 6.9555], [2.935, 0.0, 4.637], [4.4025, 4.236308, 6.9555], [4.4025, 2.541785, 4.637], [2.935, 1.694523, 6.9555], [-0.0, 0.0, 9.274], [7.3375, 4.236308, 11.5925], [1.4675, 2.541785, 9.274], [5.87, 1.694523, 11.5925], [2.935, 0.0, 9.274], [4.4025, 4.236308, 11.5925], [4.4025, 2.541785, 9.274], [2.935, 1.694523, 11.5925]]}}, {"cell": "close-packed stack, pure, with a fault", "k_mesh": [15, 15, 6], "energy_eV": -60104.166062664975, "stress_GPa": [[0.0061, 0.0, -0.0003], [0.0, 0.0061, 0.0002], [-0.0003, 0.0002, -1.2946]], "total_site_moment_bohr_magnetons": 0.0, "start_made_by": "the ideal lattice", "start_angstrom": {"symbols": ["Ti", "Ti", "Ti", "Ti", "Ti", "Ti", "Ti", "Ti", "Ti", "Ti", "Ti", "Ti", "Ti", "Ti", "Ti", "Ti", "Ti", "Ti", "Ti", "Ti", "Ti", "Ti", "Ti", "Ti"], "cell": [[5.87, 0.0, 0.0], [2.935, 5.083569, 0.0], [-1.4675, 0.847262, 13.911]], "positions": [[0.0, 0.0, 0.0], [7.3375, 4.236308, 2.3185], [1.4675, 2.541785, 0.0], [5.87, 1.694523, 2.3185], [2.935, 0.0, 0.0], [4.4025, 4.236308, 2.3185], [4.4025, 2.541785, 0.0], [2.935, 1.694523, 2.3185], [2.935, 5.083569, 4.637], [1.4675, 4.236308, 6.9555], [1.4675, 2.541785, 4.637], [-0.0, 1.694523, 6.9555], [5.87, 5.083569, 4.637], [4.4025, 4.236308, 6.9555], [4.4025, 2.541785, 4.637], [2.935, 1.694523, 6.9555], [2.935, 5.083569, 9.274], [1.4675, 4.236308, 11.5925], [1.4675, 2.541785, 9.274], [-0.0, 1.694523, 11.5925], [5.87, 5.083569, 9.274], [4.4025, 4.236308, 11.5925], [4.4025, 2.541785, 9.274], [2.935, 1.694523, 11.5925]]}, "relaxed_by_dft_angstrom": {"symbols": ["Ti", "Ti", "Ti", "Ti", "Ti", "Ti", "Ti", "Ti", "Ti", "Ti", "Ti", "Ti", "Ti", "Ti", "Ti", "Ti", "Ti", "Ti", "Ti", "Ti", "Ti", "Ti", "Ti", "Ti"], "cell": [[5.87, 0.0, 0.0], [2.935, 5.083569, 0.0], [-1.4675, 0.847262, 13.911]], "positions": [[0.000113, -6.5e-05, 0.008602], [7.337815, 4.236126, 2.331054], [1.467613, 2.541719, 0.008602], [5.870315, 1.694342, 2.331054], [2.935113, -6.5e-05, 0.008602], [4.402815, 4.236126, 2.331054], [4.402613, 2.541719, 0.008602], [2.935315, 1.694342, 2.331054], [2.935317, 5.083386, 4.650367], [1.467183, 4.236491, 6.942133], [1.467817, 2.541601, 4.650367], [-0.000317, 1.694707, 6.942133], [5.870317, 5.083386, 4.650367], [4.402183, 4.236491, 6.942133], [4.402817, 2.541601, 4.650367], [2.934683, 1.694707, 6.942133], [2.934685, 5.083751, 9.261446], [1.467387, 4.236373, 11.583898], [1.467185, 2.541966, 9.261446], [-0.000113, 1.694589, 11.583898], [5.869685, 5.083751, 9.261446], [4.402387, 4.236373, 11.583898], [4.402185, 2.541966, 9.261446], [2.934887, 1.694589, 11.583898]]}}, {"cell": "close-packed stack, one Pd, with no fault", "k_mesh": [15, 15, 6], "energy_eV": -64586.94447678317, "stress_GPa": [[-0.4248, -0.0, -0.0], [-0.0, -0.4248, -0.0], [-0.0, -0.0, 0.4058]], "total_site_moment_bohr_magnetons": 0.0, "start_made_by": "the ideal lattice", "start_angstrom": {"symbols": ["Pd", "Ti", "Ti", "Ti", "Ti", "Ti", "Ti", "Ti", "Ti", "Ti", "Ti", "Ti", "Ti", "Ti", "Ti", "Ti", "Ti", "Ti", "Ti", "Ti", "Ti", "Ti", "Ti", "Ti"], "cell": [[5.85, 0.0, 0.0], [2.925, 5.066249, 0.0], [0.0, 0.0, 13.863]], "positions": [[0.0, 0.0, 0.0], [7.3125, 4.221874, 2.3105], [1.4625, 2.533124, 0.0], [5.85, 1.68875, 2.3105], [2.925, 0.0, 0.0], [4.3875, 4.221874, 2.3105], [4.3875, 2.533124, 0.0], [2.925, 1.68875, 2.3105], [0.0, 0.0, 4.621], [7.3125, 4.221874, 6.9315], [1.4625, 2.533124, 4.621], [5.85, 1.68875, 6.9315], [2.925, 0.0, 4.621], [4.3875, 4.221874, 6.9315], [4.3875, 2.533124, 4.621], [2.925, 1.68875, 6.9315], [0.0, 0.0, 9.242], [7.3125, 4.221874, 11.5525], [1.4625, 2.533124, 9.242], [5.85, 1.68875, 11.5525], [2.925, 0.0, 9.242], [4.3875, 4.221874, 11.5525], [4.3875, 2.533124, 9.242], [2.925, 1.68875, 11.5525]]}, "relaxed_by_dft_angstrom": {"symbols": ["Pd", "Ti", "Ti", "Ti", "Ti", "Ti", "Ti", "Ti", "Ti", "Ti", "Ti", "Ti", "Ti", "Ti", "Ti", "Ti", "Ti", "Ti", "Ti", "Ti", "Ti", "Ti", "Ti", "Ti"], "cell": [[5.85, 0.0, 0.0], [2.925, 5.066249, 0.0], [0.0, 0.0, 13.863]], "positions": [[-0.0, -0.0, -0.0], [7.322574, 4.22769, 2.266774], [1.53322, 2.492294, 0.0], [5.85, 1.677117, 2.266774], [2.925, 0.08166, -0.0], [4.377426, 4.22769, 2.266774], [4.31678, 2.492294, -0.0], [2.925, 1.68875, 2.357558], [-0.0, -0.0, 4.526075], [7.320627, 4.226566, 6.9315], [1.450356, 2.540136, 4.610443], [5.85, 1.679365, 6.9315], [2.925, -0.014022, 4.610443], [4.379373, 4.226566, 6.9315], [4.399644, 2.540136, 4.610443], [2.925, 1.68875, 6.9315], [-0.0, -0.0, 9.336925], [7.322574, 4.22769, 11.596226], [1.450356, 2.540136, 9.252557], [5.85, 1.677117, 11.596226], [2.925, -0.014022, 9.252557], [4.377426, 4.22769, 11.596226], [4.399644, 2.540136, 9.252557], [2.925, 1.68875, 11.505442]]}}, {"cell": "close-packed stack, one Pd in layer 1 from a fault", "k_mesh": [15, 15, 6], "energy_eV": -64586.39385358485, "stress_GPa": [[-0.0329, 0.0044, 0.0038], [0.0044, -0.0278, -0.0022], [0.0038, -0.0022, -1.2141]], "total_site_moment_bohr_magnetons": 0.0, "start_made_by": "the ideal lattice", "start_angstrom": {"symbols": ["Pd", "Ti", "Ti", "Ti", "Ti", "Ti", "Ti", "Ti", "Ti", "Ti", "Ti", "Ti", "Ti", "Ti", "Ti", "Ti", "Ti", "Ti", "Ti", "Ti", "Ti", "Ti", "Ti", "Ti"], "cell": [[5.85, 0.0, 0.0], [2.925, 5.066249, 0.0], [-1.4625, 0.844375, 13.863]], "positions": [[0.0, 0.0, 0.0], [7.3125, 4.221874, 2.3105], [1.4625, 2.533124, 0.0], [5.85, 1.68875, 2.3105], [2.925, 0.0, 0.0], [4.3875, 4.221874, 2.3105], [4.3875, 2.533124, 0.0], [2.925, 1.68875, 2.3105], [2.925, 5.066249, 4.621], [1.4625, 4.221874, 6.9315], [1.4625, 2.533124, 4.621], [-0.0, 1.68875, 6.9315], [5.85, 5.066249, 4.621], [4.3875, 4.221874, 6.9315], [4.3875, 2.533124, 4.621], [2.925, 1.68875, 6.9315], [2.925, 5.066249, 9.242], [1.4625, 4.221874, 11.5525], [1.4625, 2.533124, 9.242], [-0.0, 1.68875, 11.5525], [5.85, 5.066249, 9.242], [4.3875, 4.221874, 11.5525], [4.3875, 2.533124, 9.242], [2.925, 1.68875, 11.5525]]}, "relaxed_by_dft_angstrom": {"symbols": ["Pd", "Ti", "Ti", "Ti", "Ti", "Ti", "Ti", "Ti", "Ti", "Ti", "Ti", "Ti", "Ti", "Ti", "Ti", "Ti", "Ti", "Ti", "Ti", "Ti", "Ti", "Ti", "Ti", "Ti"], "cell": [[5.85, 0.0, 0.0], [2.925, 5.066249, 0.0], [-1.4625, 0.844375, 13.863]], "positions": [[-0.007871, 0.004544, -0.054343], [7.329363, 4.228591, 2.285265], [1.465468, 2.53141, 0.031239], [5.852614, 1.670787, 2.285265], [2.915248, 0.009908, 0.034331], [4.37585, 4.2286, 2.285912], [4.374043, 2.536615, 0.034331], [2.924092, 1.689274, 2.405854], [2.927634, 5.064728, 4.534771], [1.468054, 4.225833, 6.91176], [1.451118, 2.539696, 4.63544], [-0.000651, 1.68196, 6.91176], [5.85072, 5.05215, 4.633594], [4.383693, 4.224072, 6.905087], [4.40007, 2.53955, 4.633594], [2.927263, 1.687443, 6.940595], [2.910707, 5.074501, 9.243017], [1.466692, 4.190146, 11.55692], [1.464907, 2.531735, 9.282303], [0.029573, 1.700984, 11.55692], [5.867258, 5.075867, 9.264955], [4.385935, 4.222778, 11.473441], [4.3878, 2.51337, 9.264955], [2.900419, 1.702941, 11.573034]]}}, {"cell": "close-packed stack, one Pd in layer 2 from a fault", "k_mesh": [15, 15, 6], "energy_eV": -64586.46914368951, "stress_GPa": [[-0.1796, 0.0055, 0.0005], [0.0055, -0.1732, -0.0003], [0.0005, -0.0003, -0.6306]], "total_site_moment_bohr_magnetons": 0.0, "start_made_by": "the ideal lattice", "start_angstrom": {"symbols": ["Ti", "Pd", "Ti", "Ti", "Ti", "Ti", "Ti", "Ti", "Ti", "Ti", "Ti", "Ti", "Ti", "Ti", "Ti", "Ti", "Ti", "Ti", "Ti", "Ti", "Ti", "Ti", "Ti", "Ti"], "cell": [[5.85, 0.0, 0.0], [2.925, 5.066249, 0.0], [-1.4625, 0.844375, 13.863]], "positions": [[0.0, 0.0, 0.0], [7.3125, 4.221874, 2.3105], [1.4625, 2.533124, 0.0], [5.85, 1.68875, 2.3105], [2.925, 0.0, 0.0], [4.3875, 4.221874, 2.3105], [4.3875, 2.533124, 0.0], [2.925, 1.68875, 2.3105], [2.925, 5.066249, 4.621], [1.4625, 4.221874, 6.9315], [1.4625, 2.533124, 4.621], [-0.0, 1.68875, 6.9315], [5.85, 5.066249, 4.621], [4.3875, 4.221874, 6.9315], [4.3875, 2.533124, 4.621], [2.925, 1.68875, 6.9315], [2.925, 5.066249, 9.242], [1.4625, 4.221874, 11.5525], [1.4625, 2.533124, 9.242], [-0.0, 1.68875, 11.5525], [5.85, 5.066249, 9.242], [4.3875, 4.221874, 11.5525], [4.3875, 2.533124, 9.242], [2.925, 1.68875, 11.5525]]}, "relaxed_by_dft_angstrom": {"symbols": ["Ti", "Pd", "Ti", "Ti", "Ti", "Ti", "Ti", "Ti", "Ti", "Ti", "Ti", "Ti", "Ti", "Ti", "Ti", "Ti", "Ti", "Ti", "Ti", "Ti", "Ti", "Ti", "Ti", "Ti"], "cell": [[5.85, 0.0, 0.0], [2.925, 5.066249, 0.0], [-1.4625, 0.844375, 13.863]], "positions": [[0.024837, 0.012788, 0.046655], [7.314221, 4.22088, 2.264896], [1.463844, 2.505221, 0.046655], [5.775523, 1.731749, 2.340614], [2.902814, 0.012809, 0.053936], [4.38527, 4.137872, 2.339944], [4.385833, 2.534087, -0.021045], [2.996632, 1.732682, 2.339944], [2.910931, 5.060327, 4.575715], [1.462735, 4.221738, 6.818783], [1.460594, 2.54827, 4.575715], [0.013073, 1.681202, 6.923581], [5.864494, 5.057881, 4.568127], [4.385031, 4.237962, 6.912137], [4.387321, 2.533228, 4.695085], [2.909833, 1.682844, 6.912137], [2.922281, 5.067836, 9.230333], [1.447323, 4.230637, 11.551895], [1.459766, 2.534686, 9.230333], [-0.000643, 1.689121, 11.619676], [5.853679, 5.064125, 9.211829], [4.404628, 4.228132, 11.570868], [4.391837, 2.530621, 9.251316], [2.928144, 1.670787, 11.570868]]}}, {"cell": "close-packed stack, one Pd in layer 3 from a fault", "k_mesh": [15, 15, 6], "energy_eV": -64586.323286252686, "stress_GPa": [[-0.3269, -0.0075, 0.0166], [-0.0075, -0.3355, -0.0096], [0.0166, -0.0096, -0.6809]], "total_site_moment_bohr_magnetons": 0.0, "start_made_by": "the ideal lattice", "start_angstrom": {"symbols": ["Ti", "Ti", "Ti", "Ti", "Ti", "Ti", "Ti", "Ti", "Pd", "Ti", "Ti", "Ti", "Ti", "Ti", "Ti", "Ti", "Ti", "Ti", "Ti", "Ti", "Ti", "Ti", "Ti", "Ti"], "cell": [[5.85, 0.0, 0.0], [2.925, 5.066249, 0.0], [-1.4625, 0.844375, 13.863]], "positions": [[0.0, 0.0, 0.0], [7.3125, 4.221874, 2.3105], [1.4625, 2.533124, 0.0], [5.85, 1.68875, 2.3105], [2.925, 0.0, 0.0], [4.3875, 4.221874, 2.3105], [4.3875, 2.533124, 0.0], [2.925, 1.68875, 2.3105], [2.925, 5.066249, 4.621], [1.4625, 4.221874, 6.9315], [1.4625, 2.533124, 4.621], [-0.0, 1.68875, 6.9315], [5.85, 5.066249, 4.621], [4.3875, 4.221874, 6.9315], [4.3875, 2.533124, 4.621], [2.925, 1.68875, 6.9315], [2.925, 5.066249, 9.242], [1.4625, 4.221874, 11.5525], [1.4625, 2.533124, 9.242], [-0.0, 1.68875, 11.5525], [5.85, 5.066249, 9.242], [4.3875, 4.221874, 11.5525], [4.3875, 2.533124, 9.242], [2.925, 1.68875, 11.5525]]}, "relaxed_by_dft_angstrom": {"symbols": ["Ti", "Ti", "Ti", "Ti", "Ti", "Ti", "Ti", "Ti", "Pd", "Ti", "Ti", "Ti", "Ti", "Ti", "Ti", "Ti", "Ti", "Ti", "Ti", "Ti", "Ti", "Ti", "Ti", "Ti"], "cell": [[5.85, 0.0, 0.0], [2.925, 5.066249, 0.0], [-1.4625, 0.844375, 13.863]], "positions": [[-0.002371, 0.001369, 0.128121], [7.319256, 4.222916, 2.369043], [1.447601, 2.541726, 0.005345], [5.852475, 1.682378, 2.369043], [2.924202, -0.017933, 0.011418], [4.379811, 4.226314, 2.372897], [4.402631, 2.542782, 0.011418], [2.924028, 1.689311, 2.27646], [2.921925, 5.068024, 4.613057], [1.473294, 4.226142, 6.876459], [1.534607, 2.491493, 4.635873], [0.001701, 1.677267, 6.876459], [5.850297, 5.149663, 4.634742], [4.375515, 4.228794, 6.868233], [4.315409, 2.49116, 4.634742], [2.92344, 1.68965, 6.973079], [2.924644, 5.066455, 9.119989], [1.465482, 4.228345, 11.547087], [1.450537, 2.540032, 9.234098], [-0.004113, 1.682932, 11.547087], [5.853961, 5.052664, 9.219987], [4.385459, 4.223052, 11.5159], [4.401245, 2.536486, 9.219987], [2.928963, 1.686462, 11.569481]]}}], "run_times": ["r²SCAN lattice constants in the DFT code (2 atoms): 86 s on 16 vCPUs (Intel Xeon).", "r²SCAN equation of state in the DFT code (2 atoms): 23 s on 16 vCPUs (Intel Xeon).", "vibrations with the learned potential PET-MAD (96 atoms): 45 s on 16 vCPUs (AMD EPYC).", "search for sites, and vibrations, with the learned potential PET-MAD (96 atoms): 104 s on 16 vCPUs (AMD EPYC).", "r²SCAN relaxation, 4 runs (24 to 96 atoms): 23 to 263 s each on 16 vCPUs (AMD EPYC).", "r²SCAN relaxation, 4 runs (24 atoms): 325 to 685 s each on 60 vCPUs (AMD EPYC).", "search for states of lower symmetry with the learned potential PET-MAD (24 atoms): 27 s on 16 vCPUs (AMD EPYC)."]}